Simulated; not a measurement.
{"formula": "Yb2CdSe4", "space_group": "Fd-3m", "property": "relaxed structure and formation energy", "method": {"name": "r²SCAN+rVV10", "program": "our DFT code", "known_error": "On compounds with a large volume per atom in our tests, it missed measured formation enthalpies by 0.06 eV per atom and volumes by 1.7% on average. Its competing phases and elements may have used any of our builds. Put on one zero, their energies agreed within 0.13 meV per atom in nine of ten, but about one magnetic run in fifty ended in another state."}, "notes": ["A learned potential took the relaxation's first steps, and DFT finished it. No distortion of lower symmetry was looked for, except any that an order of spins or orbitals brings, so the crystal may be unstable against one.", "The values with spin–orbit coupling rest on a further run, with no atom moved and the spins started along c. All the others leave it out. In our tests on six compounds, our DFT code and VASP differed by 0.01 eV per atom on average in the coupling's effect on the formation energy.", "The hull is built from a list of measured and predicted phases of these elements, in the same method. Most of those were relaxed by a learned potential and then loosely by DFT, which in a few left the potential's cell as it was.", "The states at the Fermi level are averaged over about 0.1 eV.", "The formation energy is relative to fcc Yb, hcp Cd and trigonal Se.", "Our list of phases has no other structure of this formula, so none was compared.", "r²SCAN binds trivalent Yb too weakly, by about 0.6 eV for each Yb atom beyond its usual error, and divalent YbCl₂ by 0.4, in our tests against measurement. It also puts Yb's filled 4f levels too high, which narrows the gap of a compound of divalent Yb or closes it.", "r²SCAN+rVV10 can give a metal moments that are too large, or that the real one lacks, and can choose the wrong order."], "caution": "Some of these results are doubtful; see the notes after them.", "structure": {"origin_choice": 2, "cell": {"a": 11.569}, "sites": [["Yb", "16c", 0, 0, 0], ["Cd", "8b", 0.375, 0.375, 0.375], ["Se", "32e", 0.2433, 0.2433, 0.2433]], "relaxed_in": "r²SCAN+rVV10", "before_relaxation": {"source": "a measured one from the Crystallography Open Database", "space_group": "Fd-3m", "origin_choice": 2, "cell": {"a": 11.528}, "sites": [["Yb", "16c", 0, 0, 0], ["Cd", "8b", 0.375, 0.375, 0.375], ["Se", "32e", 0.247, 0.247, 0.247]]}}, "values": {"formation_energy_eV_per_atom": -1.526, "energy_above_hull_meV_per_atom": 66, "cohesive_energy_eV_per_atom": 3.9, "band_gap_eV": 0.0, "states_at_fermi_level_per_eV_per_atom": 0.52, "unenhanced_sommerfeld_coefficient_mJ_per_K2_per_mol_of_atoms": 1.22, "density_g_per_cm3": 6.64, "volume_Å3_per_atom": 27.65, "magnetic_order": "antiferromagnetic", "kind_of_order_is_decided_in_this_method": false, "net_moment_μB_per_formula_unit": 0.0, "formation_energy_with_spin_orbit_eV_per_atom": -1.548, "band_gap_with_spin_orbit_eV": 0.0, "states_at_fermi_level_with_spin_orbit_per_eV_per_atom": 0.86, "dimensions_of_bonding": 3, "is_polar": false, "nearest_neighbours_Å": {"Cd–Se": 2.64, "Yb–Se": 2.82}, "neighbours": {"Yb": "6 Se at 2.82 Å [YbSe₆ octahedron, angles 87 to 93°]", "Cd": "4 Se at 2.64 Å [CdSe₄ tetrahedron]", "Se": "1 Cd at 2.64 Å and 3 Yb at 2.82 Å"}, "lowest_mixture_of_other_formulas": [{"formula": "Yb3Se4", "space_group": "C2/m", "share_of_atoms": 0.667, "formation_energy_eV_per_atom": -2.077, "structure_is_by_analogy": true}, {"formula": "CdSe", "space_group": "P6_3mc", "share_of_atoms": 0.286, "formation_energy_eV_per_atom": -0.726, "structure_is_from": "the Materials Project"}, {"formula": "Se", "share_of_atoms": 0.048}], "energy_above_that_mixture_meV_per_atom": 66}, "measured": ["Measured at an unlisted temperature: a = 11.528 Å (Journal of Science of the Hiroshima University, Series A: Mathematics, Physics, Chemistry 36, 67, 1972; COD 1537158). The relaxed volume is 1.1% larger. In the measured cell, the relaxed fractional coordinates put every atom within 0.08 Å of its measured place.", "The measured magnetic order is antiferromagnetic, in an XY-type Γ5 pattern with k = 0, at 0.45 K, by neutron diffraction, on a powder (Guratinder et al., arXiv:1908.09510, 2019).", "The measured Néel temperature is 1.8 K, by magnetic susceptibility, on a polycrystal (Guratinder et al., arXiv:1908.09510, 2019).", "A real order can be non-collinear, or repeat over a longer distance than any of the few arrangements that are calculated.", "Measured: density 6.71 g/cm³ (spinel, X-ray density).", "Measured: density 6.6 g/cm³ (spinel).", "Measured: volume 27.36 Å³/atom (diffraction)."], "notes_on_the_results": {"notes": ["Through its 6 Se, Yb shares edges with 6 Yb, and corners with 6 Cd. Through its 4 Se, Cd shares corners with 12 Yb.", "The relaxed crystal is itself among the listed phases, one from the Materials Project, and the Materials Project or the COD lists a sample in its space group.", "The magnetic order is undecided, since the lowest states are too close to rank with confidence.", "In its magnetic order, a distortion shifts atoms by up to 0.01 Å, which is averaged out in the structure that is given.", "Spin–orbit coupling's change in the states at the Fermi level is so large that it may come from a sharp peak in the density of states, and is then unreliable.", "With an open 4f shell on Yb, the crystal may really have a gap: in our tests r²SCAN left none in NaYbS₂, to which HSE06 gave 2.2 eV."]}, "run_times": {"relaxation_and_ground_state": ["Our DFT code, r²SCAN+rVV10 single point, 6 runs (14 atoms, spin-polarised): from 69 s to 3.2 min (both of those: 3×3×3 k-mesh, light settings) on 4 vCPUs (AMD EPYC), summing to 12 min.", "Our DFT code, r²SCAN+rVV10 single point, 2 runs (14 atoms, spin-polarised): 58 s (6×6×6 k-mesh) and 1.7 min (5×5×5 k-mesh, light settings) on 16 vCPUs (AMD EPYC).", "Our DFT code, r²SCAN+rVV10 relaxation, 5 runs (spin-polarised): from 22 s (14 atoms, 5×5×5 k-mesh, 5 steps) to 1.7 min (28 atoms, 108 k-points, 3 steps) on 16 vCPUs (AMD EPYC), summing to 4.0 min.", "Our DFT code, r²SCAN+rVV10 single point, 7 runs (14 atoms, light settings): from 21 s (5×5×5 k-mesh) to 34 s (3×3×3 k-mesh, spin-polarised) on 4 vCPUs, summing to 3.2 min.", "Our DFT code, r²SCAN+rVV10 single point, 8 runs (spin-polarised): from 17 s (14 atoms, 5×5×5 k-mesh, light settings) to 81 s (28 atoms, 54 k-points, light settings) on 16 vCPUs (AMD EPYC), summing to 5.3 min.", "Our DFT code, r²SCAN+rVV10 relaxation, with its SCF unconverged (14 atoms, 5×5×5 k-mesh, spin-polarised): 2.7 min on 16 vCPUs (AMD EPYC).", "Our DFT code, r²SCAN+rVV10 relaxation, 3 runs (14 atoms, spin-polarised): from 7.9 min (6×6×6 k-mesh, 5 steps) to 14 min (5×5×5 k-mesh, 4 steps) on 16 vCPUs (AMD EPYC), summing to 31 min.", "Our DFT code, r²SCAN+rVV10 single point with band energies (28 atoms, 108 k-points, bands at 39 k-points, spin-polarised): 2.0 min on 16 vCPUs (AMD EPYC).", "Our DFT code, r²SCAN+rVV10 single point with density of states (28 atoms, 32 k-points, 256-point k-mesh for the density of states, spin-polarised): 66 s on 16 vCPUs (AMD EPYC).", "Our DFT code, r²SCAN+rVV10+SOC single point with density of states (28 atoms, 32 k-points, 256-point k-mesh for the density of states): 4.8 min on 16 vCPUs (AMD EPYC).", "Together these used 15 vCPU-hours."]}}